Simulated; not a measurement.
{"formula": "Ag7AsS6", "space_group": "P2_13", "property": "relaxed structure and ground state", "method": {"name": "MS2", "program": "VASP 6.6.1", "in_general": "The crystal is relaxed with density functional theory in VASP, a plane-wave PAW code, using MS2, a meta-GGA functional, with spin. DFT starts from a learned potential's guess (PET-MAD or PET-OMat) where that lies near the starting structure, and from the starting structure too where the guess goes far. A few collinear magnetic orders are tried wherever a moment survives, and the relaxation keeps the starting symmetry unless such an order lowers it. All this is at 0 K, for perfectly ordered crystals, without zero-point energy, spin–orbit coupling, a Hubbard U or long-range dispersion forces. VASP gives the energies, forces and stresses, and our own optimiser moves the atoms and the cell, with the stress corrected for the finite cutoff. In our tests, runs on one structure settled in states up to 0.17 eV per atom apart, and volumes were up to 8% too small."}, "values": {"volume_Å3_per_atom": 20.27, "density_g_per_cm3": 5.98, "formation_energy_eV_per_atom": -0.032, "band_gap_eV": 0.9, "least_direct_gap_eV": 0.94, "magnetic_order": "none"}, "structure": {"cell": {"a": 10.432}, "sites": [["Ag", "4a", 0.3423, 0.3423, 0.3423], ["Ag", "12b", 0.0061, 0.2859, 0.0125], ["Ag", "12b", 0.0759, 0.9005, 0.732], ["As", "4a", 0.7493, 0.7493, 0.7493], ["S", "4a", 0.2105, 0.2105, 0.2105], ["S", "4a", 0.4755, 0.4755, 0.4755], ["S", "4a", 0.8703, 0.8703, 0.8703], ["S", "12b", 0.1278, 0.1245, 0.8633]], "relaxed_in": "MS2", "starting_structure": "a measured one from the Crystallography Open Database", "before_relaxation": {"space_group": "P2_13", "cell": {"a": 10.475}, "sites": [["Ag", "4a", 0.354, 0.354, 0.354], ["Ag", "12b", 0.009, 0.2733, 0.0185], ["Ag", "12b", 0.0746, 0.9034, 0.7349], ["As", "4a", 0.7527, 0.7527, 0.7527], ["S", "4a", 0.2202, 0.2202, 0.2202], ["S", "4a", 0.4868, 0.4868, 0.4868], ["S", "4a", 0.8736, 0.8736, 0.8736], ["S", "12b", 0.1234, 0.1279, 0.8575]]}}, "measured": ["Measured at an unlisted temperature: a = 10.475 Å (Pertlik, Journal of Solid State Chemistry, 1994; COD 9012202). The relaxed volume is 1.2% smaller. In the measured cell, the relaxed fractional coordinates put every atom within 0.22 Å of its measured place. One Ag atom's 3 nearest Ag in the measured crystal lie at a mean of 3.05 Å, and in the relaxed one the same atoms lie at a mean of 2.92 Å. Either the calculation or the measurement may be at fault, since published coordinates are often much less sure than the cell."], "notes_on_the_results": {"notes": ["Relaxed Ag₇AsS₆: space group P2_13, 56 atoms in the primitive cell, 20.27 Å³ per atom, 5.98 g/cm³", "Neighbours: Ag1 has 2 S at 2.38 and 2.41 Å (180° apart) and 3 Ag at 2.91 Å. Ag2 has 4 S (3 at 2.51 to 2.62 and 1 at 3.07 Å) and 4 Ag (1 at 2.91, 1 at 2.94 and 2 at 3.12 Å). Ag3 has 4 S at 2.52 to 2.76 Å and 3 Ag (2 at 2.91 and 1 at 2.94 Å) [AgS₄, with angles of 89 to 136°]. As has 4 S (3 at 2.17 and 1 at 2.19 Å) [AsS₄ tetrahedron]. S1 has 7 Ag (1 at 2.38, 3 at 2.52 and 3 at 3.07 Å). S2 has 7 Ag (1 at 2.41, 3 at 2.53 and 3 at 2.73 Å). S3 and S4 have 1 As at 2.17 to 2.19 Å and 3 Ag at 2.51 to 2.76 Å.", "Formation energy: −0.032 eV per atom, from fcc Ag (space group Fm-3m), grey As (space group R-3m) and orthorhombic S₈ (space group Fddd).", "Magnetism: no moments survive from a start with parallel spins.", "Band gap (MS2): 0.90 eV, indirect, from a point near k = (0.46, 0.44, 0.46) to Γ. The least direct gap is 0.94 eV, at Γ. Here k is in the reciprocal axes of the conventional cell."]}, "run_times": {"this_calculation": ["The learned potential PET-MAD, first guess at the structure, which DFT may not use (56 atoms): 13 s on 4 vCPUs (AMD EPYC).", "VASP, MS2 single point, 3 runs (56 atoms): from 18 min (4 k-points, spin-polarised, light settings) to 22 min (16 k-points) on 16 vCPUs, summing to 62 min.", "The learned potential PET-OMat, finite-difference Hessian to precondition DFT's relaxation (56 atoms): 17 s on 4 vCPUs (Intel Xeon).", "VASP, MS2 relaxation (56 atoms, 3×3×3 k-mesh, 7 steps): 72 min on 32 vCPUs (Intel Xeon).", "VASP, MS2 single point with band energies (56 atoms, 3×3×3 k-mesh, bands at 103 k-points): 4.0 h on 16 vCPUs (Intel Xeon).", "Together these used 118 vCPU-hours."]}}